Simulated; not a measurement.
{"formula": "Fe15O16", "space_group": "C2/m", "property": "a calculation that gave no result", "of": {"calculation": "magnetocrystalline anisotropy", "settings": {"functional": "r2SCAN", "self-consistent": false}}, "method": {"name": "magnetocrystalline anisotropy, for the crystal as relaxed in r²SCAN+U (U = 2.5 eV on Fe)", "program": "dft"}, "notes": ["The remaining notes are on the crystal's structure and ground state.", "In our tests on oxides, the gap in r²SCAN with a U missed measured ones by 0.5 eV on average, and was about as often too wide as too narrow.", "r²SCAN+U can choose the wrong magnetic order, or give one to a crystal that really has none.", "With a U, an order of the d orbitals can distort a crystal far more than it really does."], "caution": "The crystal's structure or ground state is in some doubt; see the notes after the results.", "structure": {"cell": {"a": 10.532, "b": 6.138, "c": 10.669, "beta": 107.6}, "sites": [["Fe", "2a", 0, 0, 0], ["Fe", "2b", 0, 0.5, 0], ["Fe", "2c", 0, 0, 0.5], ["Fe", "4e", 0.25, 0.25, 0], ["Fe", "4i", 0.246, 0, 0.7447], ["Fe", "4i", 0.2495, 0, 0.2338], ["Fe", "4i", 0.3173, 0, 0.467], ["Fe", "8j", 0.0026, 0.249, 0.2557], ["O", "4i", 0.1157, 0, 0.8568], ["O", "4i", 0.1257, 0, 0.3806], ["O", "4i", 0.3801, 0, 0.12], ["O", "4i", 0.3845, 0, 0.6513], ["O", "8j", 0.1299, 0.2392, 0.1189], ["O", "8j", 0.1322, 0.2614, 0.6268]], "relaxed_in": "r²SCAN+U (U = 2.5 eV on Fe)", "starting_structure": "a calculated one from the Materials Project"}, "ground_state": {"method": "r²SCAN+U", "program": "dft", "energy_above_hull_meV_per_atom": 57, "magnetic_order": "ferrimagnetic"}, "notes_on_the_results": {"notes": ["The anisotropy is not settled, since the spins' response to spin–orbit coupling comes out unstable. An unstable response may be the method's fault, or the calculated collinear order may be no minimum.", "The remaining notes are on the crystal's structure and ground state.", "The crystal's relaxation began in space group R-3m with 31 atoms in the primitive cell, and didn't keep that symmetry.", "The lowest calculated mixture of competing phases rests on the fitted energy of Fe, with which that metal's compounds are usually off by 0.1 eV for each of its atoms, and seldom by over 0.3. Alloys and other metal-rich compounds of Fe are left out in r²SCAN+U, and one of them might lower the mixture."]}, "run_times": {"this_calculation": ["r²SCAN single point with force-theorem magnetic anisotropy, stopped by an error, 3 runs (31 atoms, 30 k-points, spin-polarised): 80 s to 3.3 min each on 16 vCPUs (AMD EPYC), summing to 6.0 min."]}}